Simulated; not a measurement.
{"material": "amorphous Ta₅₉Al₁₈Zr₁₈Si₅ oxide", "nominal_atomic_percent": {"Al": 5.62, "O": 68.8, "Si": 1.56, "Ta": 18.41, "Zr": 5.62}, "how_its_cells_were_made": "The learned potential PET-MAD-S 1.6 cooled 6 melts of about 100 atoms (starting temperature 3900 to 4300 K) at 85 to 94 K/ps, with its pressure corrected to DFT's, to 45% of their starting temperature, and then to 300 K in a few ps. VASP, in r²SCAN+rVV10 without spin, then relaxed each glass's atoms and volume at 0 K. Springs kept the hot anions from pairing. So fast a quench leaves more disorder than a real glass has, and the composition may really crystallise or unmix.", "cell": "Number 4 of 6. One cell's values scatter about the glass's.", "atoms_in_the_cell": {"Al": 5, "O": 69, "Si": 1, "Ta": 19, "Zr": 6}, "structure": {"method": "A learned potential's quench, last relaxed in r²SCAN+rVV10 by our DFT code.", "cubic_cell_side_angstrom": 10.949, "positions_angstrom": {"Al": [[1.78, 4.92, 5.29], [4.65, 5.18, 6.39], [8.31, 3.7, 3.94], [7.37, 8.75, 7.03], [2.11, 9.68, 0.34]], "O": [[1.52, 0.05, 7.7], [4.32, 1.38, 1.34], [8.93, 2.97, 5.48], [9.58, 6.87, 8.74], [4.15, 10.83, 8.44], [2.63, 0.94, 2.97], [9.04, 8.92, 3.17], [7.84, 5.81, 10.37], [4.32, 2.33, 9.27], [10.4, 4.31, 8.7], [1.61, 8.27, 10.28], [5.17, 5.05, 2.56], [1.63, 0.77, 5.22], [6.77, 3.08, 3.35], [8.59, 5.33, 6.93], [0.29, 5.42, 0.44], [9.75, 2.81, 0.04], [1.57, 3.22, 4.68], [3.9, 3.08, 3.45], [5.22, 3.97, 5.27], [0.57, 10.29, 1.11], [10.28, 10.68, 9.31], [3.69, 3.59, 0.61], [1.59, 2.57, 9.28], [7.12, 7.96, 5.4], [2.97, 6.38, 1.37], [7.91, 3.85, 8.92], [9.1, 0.2, 0.86], [8.73, 4.6, 1.46], [7.45, 10.31, 8.14], [3.69, 7.48, 7.44], [5.69, 6.9, 0.42], [5.83, 5.29, 7.7], [1.36, 6.18, 8.8], [2.11, 6.24, 4.21], [4.51, 0.71, 4.59], [4.72, 6.58, 5.32], [0.44, 5.28, 6.35], [6.01, 4.11, 0.03], [9.42, 7.88, 0.36], [3.18, 2.06, 6.91], [3.38, 9.73, 1.56], [0.77, 8.02, 2.15], [3.86, 5.74, 9.83], [10.67, 5.49, 2.89], [2.07, 0.26, 10.35], [0.89, 2.23, 1.25], [10.3, 0.17, 6.16], [6.97, 7.67, 8.45], [5.88, 0.43, 10.35], [9.13, 8.91, 7.01], [7.05, 9.25, 10.91], [0.81, 8.4, 7.18], [4.15, 8.6, 9.94], [2.97, 9.39, 5.81], [0.65, 9.28, 4.41], [0.12, 2.75, 6.88], [9.87, 7.2, 5.0], [2.93, 4.75, 6.65], [5.63, 9.26, 6.92], [1.69, 4.2, 2.26], [8.79, 1.67, 7.93], [8.0, 5.4, 4.18], [9.86, 3.05, 3.19], [10.48, 0.5, 3.44], [7.2, 2.07, 0.47], [4.73, 9.13, 3.88], [7.46, 7.21, 2.28], [6.26, 10.81, 2.31]], "Si": [[5.39, 3.87, 3.68]], "Ta": [[2.7, 2.55, 1.93], [4.56, 8.37, 5.65], [7.47, 5.82, 8.37], [9.32, 3.41, 7.39], [5.18, 2.33, 10.84], [7.59, 7.46, 0.5], [4.53, 5.53, 0.79], [3.13, 1.89, 5.06], [9.28, 10.76, 7.76], [7.27, 0.07, 0.77], [10.67, 3.92, 1.64], [3.05, 7.25, 9.13], [1.21, 9.91, 6.13], [8.03, 3.79, 10.89], [4.36, 10.68, 2.83], [1.38, 6.31, 2.52], [8.26, 7.23, 4.1], [10.68, 9.69, 2.85], [2.74, 1.1, 8.63]], "Zr": [[10.91, 0.89, 10.87], [1.33, 4.16, 8.09], [10.41, 6.96, 6.9], [5.58, 9.7, 9.08], [10.77, 1.91, 4.88], [10.89, 7.0, 10.25]]}}, "density": {"method": "The volume that VASP's r²SCAN+rVV10 gave after the learned potential's quench.", "known_error": "It was 4% from the measured density (root mean square) in 45 oxide glasses and dense films.", "g_per_cm3": 6.64}, "thermal_conductivity": {"method": "Calculated by the harmonic theory of Allen and Feldman, in r²SCAN+rVV10 without spin, by our plane-wave PAW DFT code. That relaxed the cell's atoms again at its volume, to 0.003 eV/Å, and found its force constants by perturbation theory, at 500 eV and Γ. They were interpolated to 4×4×4 wavevectors, with the long-ranged forces of the Born charges. A mode's diffusivity sums its couplings to the others by the heat flux, and we gave that sum's delta function a Gaussian's standard deviation of 1.2 meV, which is four spacings of the lower half of the modes. The modes have Bose–Einstein statistics, and the structure is frozen at every temperature. Anharmonicity, the long free paths of sound waves, any electrons' heat and a film's interfaces are left out.", "known_error": "It usually reads low, and it failed its check on films. For about 55 bulk oxide glasses at room temperature, it gave a median 0.8 of the measured value, and 0.65 to 1.1 for eight in ten. About a quarter of those were measured as diffusivities, which we multiplied by our own heat capacities. For 19 oxide and nitride films the median was 0.8 too, but that range was 0.5 to 1.6, and it predicted the changes between one laboratory's films no better than assuming none. In–Zn and In–Ga–Zn oxides read 0.45 to 0.75, and no oxide of Hf or Zr could be checked. Other temperatures are nearly unchecked, and the cold values can be much lower still, as Si₃N₄'s was at 100 K.", "cautions": ["Some of these results are doubtful; see the notes after them."], "at_300_k_w_per_m_k": 0.771, "along_x_y_and_z_at_300_k_w_per_m_k": [0.787, 0.753, 0.773], "by_temperature_w_per_m_k": {"100 K": 0.401, "150 K": 0.541, "200 K": 0.642, "250 K": 0.716, "300 K": 0.771, "400 K": 0.843, "500 K": 0.885, "600 K": 0.911}, "notes_on_the_results": {"cautions": ["In this cell, some interpolated modes away from Γ are imaginary, and are left out."]}}, "dielectric_response": {"method": "Perturbation theory in r²SCAN+rVV10 by our DFT code, on a shifted 2×2×2 mesh, with the ions' part from the harmonic modes at Γ. One soft mode can dominate that part in a cell.", "known_error": "These weren't themselves checked against measurements. In 356 oxide cells both constants were a median 2% above those of a method in VASP, whose static constant erred by about 25% against measured oxides. That one was 1.6 to 1.8 times too high for five of nine films with much La or Zr, and only 0.4 to 0.6 of the four highest measured constants, those of Nb₂O₅, SrTa₂O₆, LaLuO₃ and a bismuth borate.", "electronic_dielectric_constant": 4.11, "static_dielectric_constant": 18.7, "mean_born_charges_e": {"Al": 3.2, "O": -2.37, "Si": 3.66, "Ta": 5.88, "Zr": 5.39}}, "run_times": ["r²SCAN+rVV10 relaxation, perturbation theory with a field and Allen–Feldman sums in our DFT code (100 atoms): 539 s on 16 vCPUs (AMD EPYC)."]}